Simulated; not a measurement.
{"formula": "Cu3(CO3)2(OH)2", "space_group": "P2_1/c", "property": "magnetic ground state among collinear orders", "method": {"name": "r²SCAN+U (U = 3 eV on Cu)", "program": "dft", "known_error": "It can choose the wrong order, or give one to a crystal that really has none, and on three antiferromagnets of divalent Cu in our tests, r²SCAN with a U made the strongest coupling 1.3 to 1.9 times the measured one. Its competing phases and elements may have used one too. Put on one zero, their energies agreed within 0.13 meV per atom in nine of ten, but about one magnetic run in fifty ended in another state."}, "notes": ["The moments are spins alone, and a site's is that within a sphere whose radius is about 0.4 of its atom's shortest bond.", "A label such as Cu1 counts that element's sites, in the structure's order.", "In our tests on ten oxides and oxychlorides of divalent Cu, the gap in r²SCAN with a U missed measured ones by 0.4 eV on average, and was from 1.0 too narrow to 0.4 too wide."], "caution": "Some of these results are doubtful; see the notes after them.", "values": {"magnetic_order": "antiferromagnetic", "kind_of_order_is_decided_in_this_method": false, "net_moment_μB_per_formula_unit": 0.0, "site_moments_μB": {"Cu1": [0.7, -0.7], "Cu2": [0.72, -0.72], "O1": [0.03, -0.03], "O2": [0.05, -0.05], "O3": [0.05, -0.05], "O4": [0.05, -0.05]}, "list_of_orders": [{"order": "the ground state's order (spins opposed in all of the Cu2–Cu2 pairs at 2.98 Å, all at 3.08 Å, half of the Cu1–Cu2 pairs at 3.28 Å, none of the Cu2–Cu2 pairs at 5.10 Å and all of the Cu1–Cu1 pairs at 5.96 Å)", "energy_meV_per_magnetic_atom": -2.1}, {"order": "spins opposed in all of the Cu2–Cu2 pairs at 2.98 Å, all at 3.08 Å, half of the Cu1–Cu2 pairs at 3.28 Å, none of the Cu2–Cu2 pairs at 5.10 Å and none of the Cu1–Cu1 pairs at 5.96 Å", "energy_meV_per_magnetic_atom": -2.1}, {"order": "spins opposed in all of the Cu2–Cu2 pairs at 2.98 Å, none at 3.08 Å, all of the Cu1–Cu2 pairs at 3.28 Å, half of the Cu2–Cu2 pairs at 5.10 Å and half of the Cu1–Cu1 pairs at 5.96 Å", "energy_meV_per_magnetic_atom": -2.0}, {"order": "parallel spins", "energy_meV_per_magnetic_atom": 0}]}, "structure": {"cell": {"a": 5, "b": 5.865, "c": 10.371, "beta": 92.38}, "sites": [["Cu", "2a", 0, 0, 0], ["Cu", "4e", 0.2522, 0.0016, 0.5833], ["H", "4e", 0.1817, 0.7003, 0.8711], ["C", "4e", 0.3303, 0.1975, 0.8181], ["O", "4e", 0.0725, 0.6883, 0.9464], ["O", "4e", 0.1053, 0.0952, 0.8311], ["O", "4e", 0.4326, 0.203, 0.7073], ["O", "4e", 0.4491, 0.2086, 0.4168]], "relaxed_in": "r²SCAN+U (U = 3 eV on Cu)", "starting_structure": "a measured one from the Crystallography Open Database"}, "measured": ["The measured magnetic order is antiferromagnetic, at low temperature (quoted by Cong et al., arXiv:1402.1306, 2014).", "A real order can be non-collinear, or repeat over a longer distance than any of the few arrangements that are calculated."], "ground_state": {"method": "r²SCAN+U", "program": "dft", "energy_above_hull_meV_per_atom": 0}, "notes_on_the_results": {"notes": ["By their coarse meshes of k-points, the list's energies can be several meV off.", "The magnetic order is undecided, since the lowest states are too close to rank with confidence. One of them has a net moment of 1.0 μB per formula unit, and the values are for another. Spins are opposed in all of the Cu2–Cu2 pairs at 3.00 Å and in all at 3.08 Å. The spins form (110) layers 1.0 Å apart, two up and two down.", "This is the lowest state found from 23 collinear starts. The list's distances and energies, per Cu, are from rougher runs with fewer k-points, on the structure relaxed from parallel spins. With the two compared states relaxed and with the full k-points, this state lies 2.6 meV per Cu below parallel spins. The list leaves out further states, from −2.0 up.", "The electrons with a U may settle in several states, and this is the lowest that a search found in this cell."]}}